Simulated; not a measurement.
{"formula": "Mn3Al5", "space_group": "I4/mmm", "property": "surface energy and work function", "of": {"face": "(1 0 1)", "terminations": ["Al, with Mn at 0.45 Å, Al at 0.89 Å and Mn at 1.39 Å beneath it as cut", "Al, with Al at 0.49 Å and Mn at 0.94 Å beneath it as cut"]}, "method": {"name": "r²SCAN on a slab", "program": "dft", "known_error": "In our r²SCAN tests on four faces of Fe and Ni, work functions were 0.25 to 1.0 eV too low, and Fe's mean surface energy matched measurement; other magnets' are untested."}, "notes": ["The slab was started in the crystal's magnetic order, and no other was tried at the face.", "The surface stress is rough: in our test on one face of a metal, it went from 0.8 to 1.9 N/m with the mesh and the thickness.", "The moments are sizes, for each element's outermost atoms, however deep those lie. Each is within a sphere whose radius is about 0.4 of its atom's shortest bond, so a change in that bond at the face changes the value by that alone.", "The cut breaks 26.7 Al–Al (2.74 to 2.76 Å), 26.7 Mn–Al (2.63 to 2.76 Å) and 6.7 Mn–Mn (2.74 Å) bonds per nm², for the two new faces together.", "The slab's two sides differ, so its energy and stress are their means, and any pair of numbers is in the order of the terminations.", "The slab is bare and stoichiometric. A learned potential (PET-OMat) chose its cut and starting positions, from which r²SCAN relaxed it, with its middle held. A reconstruction may have been missed, and no other thickness was tried.", "The remaining notes are on the crystal's structure and ground state.", "A non-collinear magnetic order, of which none was calculated, may be lower.", "r²SCAN can give a metal moments that are too large, or that the real one lacks, and can choose the wrong order.", "r²SCAN's large moments on Mn made several metals' volumes over 5% too large in our tests."], "caution": "The crystal's structure or ground state is in some doubt; see the notes after the results.", "structure": {"cell": {"a": 3.879, "c": 14.979}, "sites": [["Mn", "2a", 0, 0, 0], ["Mn", "4e", 0, 0, 0.2495], ["Al", "2b", 0, 0, 0.5], ["Al", "8g", 0, 0.5, 0.1312]], "relaxed_in": "r²SCAN", "starting_structure": "a calculated one from the Alexandria database", "slab": {"atoms": 24, "thickness_A": 11.3, "surface_cell": {"a": 3.88, "b": 7.98, "gamma": 104.1}}}, "values": {"mean_surface_energy_J_per_m2": 1.77, "work_function_eV": [4.58, 4.2], "mean_tensile_surface_stress_averaged_over_directions_N_per_m": 1.2, "outer_atoms_move_out_from_slab_middle_A": [{"Al": 0.01}, {"Al": -0.13}], "moment_within_spheres_of_topmost_atoms_μB": [{"Mn": 3.71}, {"Mn": 3.74}], "their_moment_within_spheres_in_the_crystal_μB": [{"Mn": 2.95}, {"Mn": 2.95}]}, "ground_state": {"method": "r²SCAN", "program": "dft", "energy_above_hull_meV_per_atom": 0, "magnetic_order": "ferrimagnetic"}, "notes_on_the_results": {"notes": ["Another cut of this face gives 1.68 J/m².", "Another cut of this face gives 1.73 J/m².", "The remaining notes are on the crystal's structure and ground state.", "Against the structure on which the magnetic orders were first compared, the lowest one's relaxation strains the crystal by up to 2.1% and shifts atoms by up to 0.06 Å."]}, "run_times": {"this_property": ["The learned potential PET-OMat, first guess at the structure, which DFT may not use (8 atoms): 8 s on 4 vCPUs (Intel Xeon).", "The learned potential PET-OMat, screening and relaxations of candidate slabs, 3 runs (at most 96 atoms): from 31 s (1 face) to 2.3 min (14 faces) on 16 vCPUs (AMD EPYC), summing to 3.6 min.", "r²SCAN relaxation in a fixed cell (40 atoms, 28 k-points, spin-polarised, cell with vacuum, 4 steps): 5 s on one H100 GPU.", "r²SCAN relaxation in a fixed cell (16 atoms, 100 k-points, spin-polarised, cell with vacuum, 6 steps): 25 s on 4 vCPUs (AMD EPYC 9R45).", "r²SCAN single point (40 atoms, 60 k-points, spin-polarised, cell with vacuum): 5 s on one H100 GPU.", "r²SCAN single point, 3 runs (spin-polarised): from 31 s (16 atoms, 196 k-points, cell with vacuum) to 2.2 min (8 atoms, 1,800 k-points) on 4 vCPUs, summing to 3.7 min.", "r²SCAN relaxation in a fixed cell, 3 runs (spin-polarised, cell with vacuum, 5 steps): from 88 s (24 atoms, 50 k-points) to 2.6 min (48 atoms, 25 k-points) on 16 vCPUs (Intel Xeon), summing to 6.0 min.", "r²SCAN single point, 5 runs (spin-polarised): from 42 s (8 atoms, 1,764 k-points) to 4.3 min (48 atoms, 49 k-points, cell with vacuum) on 16 vCPUs (Intel Xeon), summing to 11 min.", "Together these used 5.7 vCPU-hours and 10 s of an H100.", "These runs were for 5 cuts of its faces together."]}}